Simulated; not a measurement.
{"material": "amorphous SiO₂/largely crystalline HfO₂ with an oxide layer of 50% Al and 50% Mg", "family": "dipole layers between amorphous silica and largely crystalline hafnia", "design": {"dopant": "Al", "codopant": "Mg", "share": 50}, "added_cations_1e14_per_cm2": {"Al": 3.63, "Mg": 3.63}, "method": "Learned potentials made this structure. NEP89 quenched the two films, and PET-MAD relaxed them, and then, with every mass set to 25 u, melted the middle of the stack at 5000 K, held it at 3200 K for 4.5 ps, cooled it to 1400 K in 9 ps and then to 100 K, and relaxed it. r²SCAN at 500 eV (PAW, Γ point, dipole correction) then relaxed it for up to 12 steps, towards 0.12 eV/Å. Atoms tagged 0 stayed where the potentials put them, and those tagged 2 moved as one body. The undoped stacks' and crystalline oxides' values were calculated beforehand in the DFT code, with the same PAW files. A threshold shift is the vacuum step of a blank, which is the same stack with a layer of HfO₂, less this stack's.", "check_against_measurements": "This method missed its check: for six elements, differences between mean shifts were 0.32 V off, where 0.25 was allowed and predicting no change gives 0.44. That supports a large change's direction, and not its size. The other quantities are unchecked. Measured with Al alone, in other stacks: +40 mV for each 10¹⁴/cm² (Suarez-Segovia et al., IEEE Electron Device Letters), and +0.12 V for 0.56 nm of its oxide (Zheng et al., IEEE Transactions on Electron Devices, 2022).", "limits": "There is no silicon channel, gate metal or fixed charge, and the layer was put at the interface by hand. The potentials have no explicit long-range electrostatics. PET-MAD's energies favour large dipoles more than r²SCAN's do, so it probably exaggerates differences between layers. The slab's free faces can set its gap. The melt's height is fixed by an assumed volume for each oxide, which the added thickness mostly repeats.", "note": "This is one small glass. Its step scatters from glass to glass by 0.6 to 1.2 V, depending on the layer, so only the mean of many is a prediction. A state's shares are as the DFT code divides it among the atoms, and another division would give other shares.", "zero_of_the_shifts": "The blank only adds HfO₂ to HfO₂, which should shift nothing, yet its vacuum step lies 0.26 ± 0.05 V from that of the stack with no layer, for an unknown cause. So the zero of these shifts is unsure by about that much, and those from the blank were mostly more negative than the measured ones.", "threshold_shift_of_all_cells_V": {"mean": -0.264, "standard_error": 0.083, "cells": 128, "mean_from_the_stack_with_no_layer": 0.0}, "r2SCAN": {"vacuum_step_hafnia_less_silica_eV": -0.679, "slab_gap_eV": 3.91, "highest_filled_state_shares": {"Si": 0.0, "O": 0.96, "Hf": 0.04, "Mg": 0.0, "Al": 0.0}, "lowest_empty_state_shares": {"Si": 0.01, "O": 0.45, "Hf": 0.51, "Mg": 0.02, "Al": 0.01}, "threshold_shift_V": -0.717, "largest_force_left_eV_per_angstrom": 0.077, "dopants": {"Al": {"effective_coordination_number": 4.07, "oxygen_bond_angstrom": 1.796, "share_of_its_oxygens_on_Si": 0.14, "share_of_its_oxygens_on_Hf": 0.79}, "Mg": {"effective_coordination_number": 4.65, "oxygen_bond_angstrom": 2.062, "share_of_its_oxygens_on_Si": 0.53, "share_of_its_oxygens_on_Hf": 0.59}}, "Si_O_Si_bridges": 44, "oxygens_on_one_Si": 8, "O_O_bonds": 0}, "structure_from_the_learned_potentials": {"cell_angstrom": [10.5, 10.5, 28.0], "elements": "Si O O Si O O O O O O O O O O Si O O O O Si O Si O Si O O O Si O O Si O Si Si O O O O O Si O O Si Si Si Si Si O O O O O O Si Si O O O Si Si Si Si O O O O O O Si Si O O O O Hf O O Hf Hf O O Hf O O O O O Hf Hf O O Hf Hf O O Hf O O O O O Hf O O O Hf Hf Hf O O Hf O O O Hf O O O O O O O O Hf O Hf Hf Hf Hf O O O O O O O O Hf Hf Hf Hf O O O O Mg Al O O O Mg O Al O O Mg O Al Al Mg O O", "tags": "100111110011010010000000101011011001100100010100000110010011110011111001221221222221111112221121211121212221121212221122112211212111221212221111111111111111111111", "positions_angstrom": [[5.462, 5.525, 9.843], [6.033, 1.217, 6.225], [3.886, 8.082, 8.541], [3.168, 3.928, 13.785], [3.001, 1.887, 10.047], [0.145, 6.508, 11.717], [10.361, 0.511, 9.588], [6.268, 4.148, 10.208], [4.447, 2.524, 7.952], [1.002, 2.716, 5.188], [2.914, 2.781, 12.589], [7.6, 2.205, 11.08], [8.086, 0.843, 7.911], [1.58, 7.726, 9.724], [3.244, 1.565, 8.481], [6.092, 9.52, 7.757], [2.714, 5.437, 13.455], [9.304, 9.105, 7.96], [6.905, 5.936, 5.954], [1.547, 9.244, 5.792], [5.449, 5.414, 8.204], [9.769, 4.477, 8.421], [0.288, 3.91, 7.321], [2.596, 6.413, 5.915], [6.65, 0.172, 12.344], [10.462, 9.365, 5.513], [8.088, 10.168, 10.23], [6.982, 0.121, 6.927], [5.885, 6.239, 13.124], [4.07, 5.661, 10.579], [2.14, 1.703, 5.803], [8.58, 4.703, 11.335], [6.57, 7.229, 12.02], [4.805, 9.402, 8.728], [7.857, 9.764, 5.859], [8.676, 3.413, 9.048], [2.288, 7.839, 12.367], [8.753, 5.523, 7.731], [1.642, 5.239, 5.317], [2.958, 1.504, 11.601], [5.622, 3.816, 6.052], [9.032, 7.354, 5.896], [8.516, 5.862, 6.167], [7.905, 0.705, 11.481], [4.952, 2.414, 6.401], [0.112, 0.156, 11.165], [9.152, 8.893, 6.325], [4.192, 6.049, 5.896], [2.104, 0.169, 5.251], [2.278, 7.878, 5.21], [9.487, 4.816, 5.306], [4.002, 0.373, 12.116], [0.218, 9.09, 11.362], [5.515, 5.344, 6.568], [2.284, 7.912, 8.292], [5.339, 9.791, 10.176], [2.138, 6.531, 7.47], [2.01, 1.713, 7.439], [8.984, 10.406, 8.888], [1.095, 7.738, 11.254], [10.19, 4.965, 11.37], [7.77, 3.648, 10.384], [3.814, 0.082, 8.319], [1.738, 9.137, 7.396], [0.14, 4.848, 9.776], [9.428, 0.743, 12.151], [6.43, 6.749, 10.463], [1.399, 0.945, 11.824], [5.313, 9.949, 11.762], [0.465, 4.179, 5.731], [3.65, 2.209, 5.454], [5.34, 8.422, 12.279], [7.233, 10.016, 22.745], [1.985, 3.005, 22.763], [10.086, 4.644, 18.187], [1.985, 10.01, 22.751], [4.428, 6.502, 22.812], [5.76, 8.208, 18.631], [5.857, 3.006, 21.271], [9.672, 3.009, 22.809], [7.232, 3.013, 22.739], [0.612, 10.011, 21.279], [9.674, 6.512, 22.803], [1.973, 3.46, 14.852], [1.504, 4.171, 17.526], [10.344, 2.976, 19.316], [10.259, 1.712, 17.208], [1.631, 2.295, 16.532], [8.399, 2.406, 16.199], [1.985, 6.512, 22.761], [4.428, 3.0, 22.807], [0.614, 3.012, 21.288], [6.155, 4.564, 18.062], [8.16, 3.782, 17.956], [9.998, 4.76, 20.993], [3.911, 9.256, 16.327], [2.021, 8.258, 20.799], [10.221, 10.04, 19.179], [9.744, 4.193, 16.061], [10.49, 8.783, 14.113], [7.269, 8.26, 20.794], [1.912, 7.848, 14.443], [9.996, 8.262, 20.987], [4.252, 5.128, 17.438], [2.024, 4.763, 20.806], [8.527, 8.261, 22.376], [3.277, 1.253, 22.384], [9.288, 1.282, 18.977], [4.658, 3.776, 14.292], [7.271, 4.768, 20.79], [5.308, 1.392, 17.81], [4.428, 10.003, 22.809], [0.812, 1.191, 14.943], [9.674, 10.011, 22.802], [8.524, 1.26, 22.373], [7.268, 1.261, 20.787], [3.936, 7.994, 14.798], [7.69, 3.13, 14.529], [9.996, 1.264, 20.989], [4.741, 1.254, 20.988], [5.421, 10.176, 18.99], [9.487, 6.248, 14.462], [4.746, 4.757, 20.996], [3.277, 8.252, 22.385], [5.6, 2.963, 19.089], [7.5, 9.652, 16.346], [8.524, 4.76, 22.376], [9.681, 8.162, 18.374], [5.858, 10.006, 21.277], [7.638, 1.026, 17.711], [6.096, 2.928, 16.566], [6.798, 5.399, 15.851], [2.021, 1.265, 20.799], [4.745, 8.254, 20.994], [0.627, 6.485, 18.86], [7.234, 6.512, 22.755], [9.85, 9.104, 16.702], [0.615, 6.511, 21.284], [5.863, 6.507, 21.282], [3.28, 4.754, 22.389], [2.553, 6.052, 17.623], [6.026, 6.328, 19.123], [9.01, 6.357, 17.45], [8.035, 7.773, 12.351], [1.675, 6.436, 15.858], [3.921, 6.502, 12.29], [8.606, 5.655, 15.86], [7.734, 8.72, 18.198], [5.778, 8.182, 16.664], [1.983, 9.431, 15.671], [0.704, 2.244, 13.28], [0.259, 4.039, 12.592], [6.199, 3.862, 15.013], [3.316, 1.365, 17.169], [5.564, 0.087, 16.196], [5.92, 7.095, 14.944], [8.714, 0.472, 15.334], [8.978, 7.812, 13.819], [10.444, 10.156, 15.343], [0.553, 4.976, 14.506], [7.678, 8.228, 14.966], [3.552, 7.963, 17.853]]}, "structure_after_r2SCAN": {"cell_angstrom": [10.5, 10.5, 28.0], "elements": "Si O O Si O O O O O O O O O O Si O O O O Si O Si O Si O O O Si O O Si O Si Si O O O O O Si O O Si Si Si Si Si O O O O O O Si Si O O O Si Si Si Si O O O O O O Si Si O O O O Hf O O Hf Hf O O Hf O O O O O Hf Hf O O Hf Hf O O Hf O O O O O Hf O O O Hf Hf Hf O O Hf O O O Hf O O O O O O O O Hf O Hf Hf Hf Hf O O O O O O O O Hf Hf Hf Hf O O O O Mg Al O O O Mg O Al O O Mg O Al Al Mg O O", "tags": "100111110011010010000000101011011001100100010100000110010011110011111001221221222221111112221121211121212221121212221122112211212111221212221111111111111111111111", "positions_angstrom": [[5.341, 5.445, 9.822], [6.033, 1.217, 6.225], [3.886, 8.082, 8.541], [2.9, 3.764, 13.714], [2.944, 1.854, 10.026], [0.06, 6.414, 11.713], [10.347, 0.487, 9.557], [6.204, 4.1, 10.183], [4.447, 2.524, 7.952], [1.002, 2.716, 5.188], [2.702, 2.703, 12.469], [7.576, 2.159, 10.997], [8.086, 0.843, 7.911], [1.525, 7.697, 9.691], [3.244, 1.565, 8.481], [6.092, 9.52, 7.757], [2.465, 5.291, 13.421], [9.304, 9.105, 7.96], [6.905, 5.936, 5.954], [1.547, 9.244, 5.792], [5.449, 5.414, 8.204], [9.769, 4.477, 8.421], [0.288, 3.91, 7.321], [2.596, 6.413, 5.915], [6.645, 0.146, 12.332], [10.462, 9.365, 5.513], [8.084, 10.13, 10.22], [6.982, 0.121, 6.927], [5.637, 6.11, 12.964], [3.913, 5.485, 10.499], [2.14, 1.703, 5.803], [8.501, 4.68, 11.27], [6.374, 7.166, 11.963], [4.805, 9.402, 8.728], [7.857, 9.764, 5.859], [8.65, 3.405, 9.0], [2.186, 7.715, 12.298], [8.753, 5.523, 7.731], [1.642, 5.239, 5.317], [2.884, 1.41, 11.554], [5.622, 3.816, 6.052], [9.032, 7.354, 5.896], [8.516, 5.862, 6.167], [7.883, 0.683, 11.458], [4.952, 2.414, 6.401], [0.062, 0.042, 11.108], [9.152, 8.893, 6.325], [4.192, 6.049, 5.896], [2.104, 0.169, 5.251], [2.278, 7.878, 5.21], [9.487, 4.816, 5.306], [3.996, 0.374, 12.097], [0.06, 8.974, 11.29], [5.515, 5.344, 6.568], [2.284, 7.912, 8.292], [5.335, 9.767, 10.182], [2.138, 6.531, 7.47], [2.01, 1.713, 7.439], [8.968, 10.394, 8.878], [0.987, 7.655, 11.206], [10.113, 4.875, 11.345], [7.713, 3.615, 10.321], [3.814, 0.082, 8.319], [1.738, 9.137, 7.396], [0.127, 4.804, 9.774], [9.425, 0.726, 12.107], [6.2, 6.742, 10.402], [1.391, 0.727, 11.755], [5.295, 9.933, 11.767], [0.465, 4.179, 5.731], [3.65, 2.209, 5.454], [5.274, 8.426, 12.316], [6.714, 9.498, 22.514], [1.466, 2.486, 22.531], [9.778, 4.187, 18.008], [1.467, 9.491, 22.519], [3.91, 5.984, 22.58], [5.552, 7.731, 18.479], [5.339, 2.487, 21.04], [9.154, 2.49, 22.577], [6.714, 2.494, 22.507], [0.094, 9.492, 21.047], [9.156, 5.994, 22.571], [1.73, 3.169, 14.733], [1.173, 3.693, 17.35], [9.989, 2.47, 19.065], [10.038, 1.181, 16.966], [1.395, 1.851, 16.335], [8.115, 1.977, 15.946], [1.466, 5.994, 22.53], [3.91, 2.481, 22.575], [0.096, 2.493, 21.056], [5.854, 4.083, 17.884], [7.845, 3.339, 17.732], [9.479, 4.241, 20.762], [3.601, 8.885, 16.295], [1.503, 7.739, 20.567], [9.997, 9.536, 18.951], [9.442, 3.748, 15.857], [10.276, 8.413, 13.983], [6.751, 7.741, 20.562], [1.68, 7.454, 14.346], [9.477, 7.743, 20.756], [3.931, 4.61, 17.193], [1.506, 4.244, 20.574], [8.009, 7.742, 22.144], [2.758, 0.734, 22.152], [9.033, 0.753, 18.688], [4.399, 3.611, 14.165], [6.752, 4.249, 20.558], [5.064, 0.92, 17.564], [3.909, 9.484, 22.578], [0.599, 0.834, 14.721], [9.156, 9.492, 22.57], [8.006, 0.742, 22.141], [6.749, 0.742, 20.556], [3.662, 7.665, 14.717], [7.413, 2.741, 14.299], [9.478, 0.745, 20.757], [4.223, 0.735, 20.756], [5.0, 9.671, 18.706], [9.221, 5.858, 14.309], [4.228, 4.238, 20.765], [2.758, 7.734, 22.153], [5.218, 2.485, 18.854], [7.249, 9.212, 16.164], [8.006, 4.241, 22.144], [9.42, 7.684, 18.141], [5.34, 9.487, 21.045], [7.355, 0.58, 17.496], [5.839, 2.472, 16.328], [6.513, 4.989, 15.674], [1.502, 0.746, 20.568], [4.226, 7.735, 20.762], [0.259, 5.997, 18.698], [6.716, 5.993, 22.523], [9.523, 8.705, 16.5], [0.097, 5.992, 21.053], [5.345, 5.988, 21.05], [2.761, 4.235, 22.158], [2.282, 5.575, 17.48], [5.581, 5.821, 18.909], [8.7, 5.909, 17.242], [7.888, 7.59, 12.23], [1.352, 6.025, 15.762], [3.715, 6.303, 12.21], [8.301, 5.228, 15.66], [7.492, 8.282, 18.048], [5.521, 7.788, 16.532], [1.673, 9.029, 15.618], [0.489, 2.019, 13.146], [0.126, 3.862, 12.508], [5.94, 3.474, 14.838], [3.06, 0.831, 16.905], [5.332, -0.35, 15.957], [5.627, 6.732, 14.844], [8.46, 0.066, 15.117], [8.78, 7.454, 13.706], [10.227, 9.793, 15.202], [0.284, 4.643, 14.491], [7.428, 7.782, 14.824], [3.252, 7.439, 17.684]]}, "run_times": ["melt and quench of 2 cells with the learned potential PET-MAD, 64 runs (162 atoms): 2,383 to 5,736 s each on 4 vCPUs (AMD EPYC, Intel Xeon).", "r²SCAN relaxation, 128 runs (162 atoms): 90 to 1,083 s each on 16 vCPUs (AMD EPYC, Intel Xeon).", "HSE06 single point, 4 runs (162 atoms): 473 to 665 s each on 16 vCPUs (AMD EPYC, Intel Xeon)."]}